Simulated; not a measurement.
{"formula": "Sr2MgMoO6", "space_group": "I4/m", "property": "point defect", "of": {"defect": "Sr vacancy"}, "method": {"name": "HSE06 supercell at one k-point, with the atoms held where r²SCAN left them after a search in PBEsol, and corrected for its size", "program": "VASP 6.6.1, with our DFT code for the band gap and the permittivities, and pydefect 0.10.1 for the correction", "known_error": "This sort of defect wasn't checked systematically, but donors' levels deeper than 0.1 eV were 0.3 eV from measured ones on average, and anion vacancies' 0.5 eV; it binds localised holes less deeply than our study in r²SCAN, by up to 2 eV in the widest gaps."}, "notes": ["Charges from +4 to −2 were calculated, in a supercell of 60 atoms whose images lie 9.6 Å apart. There, at one mean-value k-point, away from Γ, VASP relaxed 78 defect structures with PBEsol, and then, with r²SCAN, the best at each charge that the defect held. A relaxation stops, often at its first step in the second functional, once it is predicted to gain under 4 meV more in the first or 8 meV in the second, and that gain is counted. One that runs out of steps may have up to 50 meV left. The size correction (after Kumagai and Oba) uses a static permittivity of 21 to 25 by axis.", "Only the nearest neighbours are listed, so longer bonds may be left out.", "In such a compound of Mo, HSE06's gap may be too wide as well as too narrow, and the levels' depths err with it.", "The remaining notes are on the crystal's structure and ground state.", "A measured crystal that otherwise matches it is reported with a distortion to a lower symmetry, which the calculated one lacks.", "The gap in r²SCAN is typically 20 to 30% too narrow, by our tests."], "caution": "Some of these results are doubtful; see the notes after them.", "structure": {"cell": {"a": 5.559, "c": 7.959}, "sites": [["Sr", "4d", 0, 0.5, 0.25], ["Mg", "2a", 0, 0, 0], ["Mo", "2b", 0, 0, 0.5], ["O", "4e", 0, 0, 0.259], ["O", "8h", 0.2239, 0.2946, 0]], "relaxed_in": "r²SCAN", "starting_structure": "a measured one from the Crystallography Open Database"}, "values": {"host_band_gap_eV": 3.54, "stable_charges": null, "transition_levels": [{"charges": "+4/+2", "above_valence_band_eV": null, "below_conduction_band_eV": null}, {"charges": "+2/-2", "above_valence_band_eV": null, "below_conduction_band_eV": null}]}, "ground_state": {"method": "r²SCAN", "program": "our DFT code", "energy_above_hull_meV_per_atom": 0, "magnetic_order": "none"}, "notes_on_the_results": {"notes": ["VASP then ran HSE06 on five of the defect's structures and on the perfect cell, with the atoms held. Those are the states that were stable in r²SCAN or might become so, and the hybrid hasn't tested any other charge. The valence-band top is the perfect cell's highest level, moved by r²SCAN's step from its k-point to the true top, and the gap of 3.5 eV is HSE06's by our DFT code.", "As the Fermi level rises through the gap, the defect's charge seems to go from +4 to +2, then −2. (+4/+2) isn't settled: at a charge of +3, its electron might trap itself in so polar a crystal, and no distortion that would trap it was calculated. Whatever that state's energy, the charges +4 and +2 cross 0.07 eV above the valence-band top and 3.47 eV below the conduction-band bottom. The charge of +2 may not be stable at all, since the state at a charge of +3 may lie lower. (+2/−2) isn't settled: at a charge of +1, its electron might trap itself in so polar a crystal, and no distortion that would trap it was calculated. Whatever that state's energy, the charges +2 and 0 cross 1.12 eV above the valence-band top and 2.42 eV below the conduction-band bottom. The charge of −2 may not be stable at all, since the state at a charge of +1 may lie lower.", "Counting from the valence-band top, the study from r²SCAN's energies, in the same gap, has (+2/−1) unsettled at 0.88 eV; (−1/−2) at 1.06 eV. That study's energy at a charge of −1 isn't plain r²SCAN's, whose self-interaction tends to spread a carrier. The trapped hole's energy is taken from its orbital, as calculated in the same structure without that carrier.", "At a charge of −2, its 12 nearest O (at first 2.61 to 3.00 Å away) move about 0.1 Å outwards. At a charge of +2, one O atom nearby moves 2.5 Å, into the empty site, and then has 2 O at 1.48 to 1.50 Å. At a charge of +4, one O atom nearby moves 2.7 Å, into the empty site, and then has 2 O at 1.48 Å, and 5 atoms have between them formed 3 O–O bonds of 1.47 to 1.51 Å.", "At a charge of +2, HSE06 leaves a force of 1.8 eV/Å, net of any in the perfect cell, on an atom, so that state might gain up to some tenths of an eV by relaxing. With self-interaction taken out, the study in r²SCAN traps a hole 1.06 eV from the valence-band top, at a charge of −1. Methods can differ by half an eV or more on such a carrier, even on one structure.", "At a charge of +4, +1 and 0 at least one starting structure didn't settle, or rearranged the whole cell, and is left out. At a charge of 0 or above, the vacancy's holes can bond the anions around it in many ways. So further starting structures brought those anions together, or moved one towards the empty site. The most promising new structures, if any, were also relaxed in r²SCAN, and count where it finds them clearly lower. A still lower one isn't ruled out.", "These further numbers aren't settled. By HSE06's own states, at +4, +2, 0, −1 and −2, (+2/−2) lies 1.06 eV above the valence-band top.", "The study in r²SCAN has these doubts, which the hybrid hasn't tested. With the Fermi level at the valence-band top, Mg on Sr's site and a distant vacancy of Mg together cost 3.0 eV less, so there this vacancy may turn into such a pair.", "The remaining notes are on the crystal's structure and ground state.", "The crystal's relaxation began in space group P-1 with 10 atoms in the primitive cell, and ended within 0.03 Å of the higher symmetry of space group I4/m."]}, "run_times": {"this_property": ["Our DFT code, r²SCAN single point (10 atoms, 4×4×4 k-mesh): 7 s on 4 vCPUs (AMD EPYC).", "Our DFT code, r²SCAN single point (10 atoms, 7×7×7 k-mesh): 10 s on 16 vCPUs (AMD EPYC).", "Our DFT code, HSE06 single point with band energies (10 atoms, 4×4×4 k-mesh, bands at 1 k-point): 35 s on 16 vCPUs (AMD EPYC).", "Our DFT code, r²SCAN single point with band energies (10 atoms, 210 k-points, bands at 4 k-points): 16 s on 4 vCPUs (AMD EPYC).", "Our DFT code, r²SCAN DFPT Γ-point phonons, permittivity and Born charges with their ground state (10 atoms, 5×5×5 k-mesh, further k-points of its own for the field's response): 34 s on 16 vCPUs (AMD EPYC).", "pydefect, finite-size charge corrections, 54 runs: 2 to 5 s each on 4 vCPUs, summing to 2.4 min.", "Its runs, timed or not, include those on the perfect crystal, and the semilocal search for the defect's structures."]}}